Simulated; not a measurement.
{"step": "AlBrI2* → AlI2* + Br*", "face": "Al₃Ta(110)", "about": "Part of a network of reactions for the thermal atomic layer deposition of Al3Ta on itself. The slab was cut from the crystal at rev-vdW-DF2's lattice (a = 3.846, c = 8.550 Å), and is 8.1 Å thick, with its lowest 57% of atoms held and Al outermost. In rev-vdW-DF2 it had the lowest surface energy of 23 endings of 9 low-index faces that aren't polar, each in its smallest cell, at chemical potentials midway between those of the film's equilibria with its two neighbouring solids. In rev-vdW-DF2's tests of this slab with Cl, CO and an adatom, a finer k-mesh than the energies' moved an energy of adsorption by up to 0.01 eV (0.7%), a wider cell (where the site was the same) by 0.01 eV (0.6%), and more held layers by 0.04 eV (2.3%), where the percentages are of those energies' mean size.", "method": "Plane-wave PAW DFT in our DFT code. rev-vdW-DF2 made the structures and vibrations, from starts that learned potentials proposed, and r²SCAN+rVV10, optB88-vdW and RPBE are single points on those structures. optB88-vdW is close kin to rev-vdW-DF2, so their agreement shows little, and RPBE has no dispersion, so it binds large fragments too weakly. A star marks what is adsorbed. Each fragment is alone in its cell on a clean face, where a film that grows is crowded and rough. Energies are electronic, with no zero-point energy unless they say so. The slab is Al66Ta18, with its lowest 48 atoms held, in a cell of 1.40 nm² by 25 Å, with a dipole correction. Its k-mesh is 2×2 shifted for structures and 3×3 for energies, which are extrapolated from a Gaussian smearing of 0.2 eV. Each energy had a search for lower electronic states. rev-vdW-DF2's also tested for a magnet, and the other methods have spin only where it found one. Wavenumbers are with the slab held still, so by the reduced mass the stretch of a bond to one of its atoms is too low, by up to about half where that atom is much the lighter. Reactants and products are each at their lowest found, and apart, from runs that aren't among those timed here. Free molecules and solids were relaxed in rev-vdW-DF2 too, in cells and meshes of their own, and each method has one cutoff for them and the slab. Atoms count as bonded within 1.22 times the sum of their covalent radii plus 0.1 Å, and hollows of different stacking aren't told apart.", "search": "The learned potential PET-MAD began 18 scans and 40 guesses with the bonds half made, and refined the lowest, which it also tried at 24 other places. Another learned potential climbed from 32 copies of the lowest tops. DFT tried 4 of the lowest paths, and a lower one may exist. Moves between sites and conformers are taken to be faster than the step. One calculator jumped between all these structures, which is the likely cause of any warning on its trajectory's energy.", "known_errors": ["Against 15 barriers of small molecules on Ru, Rh, Ir and NiAl, derived from measurements (three are those of functionals that match molecular beams, one of them RPBE), the mean absolute error was 0.41 eV (46% of the mean size) in rev-vdW-DF2, 0.50 (55%) in r²SCAN+rVV10, 0.35 (39%) in optB88-vdW and 0.16 (18%) in RPBE. On average rev-vdW-DF2 put the 7 from the gas 0.56 eV (77%) too low, the 5 splittings on the surface 0.29 eV (31%) too low and the 3 recombinations 0.28 eV (22%) too high. In rev-vdW-DF2, 29 differences between them of over 0.2 eV (0.87 on average) were 58% off, and 86% had the right sign. So rev-vdW-DF2 missed our pass mark (0.2 eV and 25%, with differences under 50% off and 85% right in sign). RPBE met it. Trends between faces are barely tested. No measured case had a halogen, a precursor or a large ligand, or was on Mo or a silicide.", "In all 26 whole reactions that were checked against tabulated enthalpies (of metal halides, carbonyls and RuO₄), all four methods put the way from the gaseous precursor to the film too far uphill, by a mean 1.6 to 1.9 eV a molecule (47% to 57% of the mean size). Their spread doesn't show this error, and how it's shared among the steps is unknown.", "A random 162 steps were searched again on PET-MAD alone, about three times as hard and from another seed. In rev-vdW-DF2 its top was over 0.1 eV lower (about 14% of a typical barrier) in 24, and that much higher in 11. Only 10 of the lower ones were converged saddles that lead to the products, and those were at most 0.5 eV lower.", "As a test of the program alone, VASP made r²SCAN+rVV10 single points on the same structures for 1099 steps of smaller fragments without spin. Its barriers differed from our DFT code's by a mean 0.004 eV (0.6% of their mean size), and by at most 0.03."], "outcome": "The top is a saddle that was converged on DFT's forces, with a negative curvature along its mode. DFT relaxations from its two sides gave the structures before and after it. Those could stop at 0.05 eV/Å, so either may be a shelf and no true minimum.", "top_above_the_reactants_eV": {"rev-vdW-DF2": 0.39, "r²SCAN+rVV10": 0.43, "optB88-vdW": 0.35, "RPBE": 0.28, "range": "0.15 eV, 41% of their mean size (0.08 eV without RPBE)"}, "top_above_the_free_molecule_eV": {"rev-vdW-DF2": -2.22, "r²SCAN+rVV10": -2.26, "optB88-vdW": -2.2, "RPBE": -1.28, "range": "0.98 eV, 49% of their mean size (0.06 eV without RPBE)", "signs": "agree"}, "reaction_energy_eV": {"rev-vdW-DF2": 0.33, "r²SCAN+rVV10": 0.37, "optB88-vdW": 0.32, "RPBE": 0.21, "range": "0.16 eV, 52% of their mean size (0.05 eV without RPBE)", "signs": "agree"}, "rates": {"about": "By transition-state theory, at kT/h over the highest in free energy of the top and the two sides, with no tunnelling, diffusion or count of equivalent paths. Where two fragments meet, a constant is per site, and is to be multiplied by both coverages. The adsorbate's atoms vibrate harmonically on a rigid slab, with imaginary modes and those under 50 cm⁻¹ raised to that, which understates the entropy of what is loosely bound.", "°C": [200, 300, 400], "forward": {"rev-vdW-DF2_zero_point_change_to_the_top_eV": -0.01, "rev-vdW-DF2_prefactor_over_the_top_at_300_°C_per_s": "2.9e+12", "log10_rate_constant_per_s": {"rev-vdW-DF2": [8.4, 9.1, 9.6], "r²SCAN+rVV10": [7.9, 8.7, 9.3], "optB88-vdW": [8.8, 9.4, 9.9], "RPBE": [9.5, 10.1, 10.4], "range": [1.6, 1.4, 1.1], "range_without_RPBE": [0.9, 0.7, 0.6]}}, "backward": {"rev-vdW-DF2_zero_point_change_to_the_top_eV": 0.0, "rev-vdW-DF2_prefactor_over_the_top_at_300_°C_per_s": "1.1e+12", "log10_rate_constant_per_s": {"rev-vdW-DF2": [11.4, 11.6, 11.6], "r²SCAN+rVV10": [11.4, 11.5, 11.6], "optB88-vdW": [11.8, 11.8, 11.8], "RPBE": [11.3, 11.4, 11.5], "range": [0.5, 0.4, 0.3], "range_without_RPBE": [0.4, 0.3, 0.2]}}, "from_the_gas": {"about": "Of an ideal gas that is trapped at every collision, and then either leaves or takes this step, on 15 sites a nm².", "collisions_per_site_and_s_at_10_Pa": [4300.0, 3900.0, 3600.0], "log10_chance_per_collision": {"rev-vdW-DF2": [0.0, 0.0, 0.0], "r²SCAN+rVV10": [0.0, 0.0, 0.0], "optB88-vdW": [0.0, 0.0, 0.0], "RPBE": [0.0, 0.0, 0.0], "range": [0.0, 0.0, 0.0], "range_without_RPBE": [0.0, 0.0, 0.0]}}}, "in_rev-vdW-DF2": {"apart": {"AlBrI2*": "Al to 4 Al and 1 Ta; Br to 1 Al; I to 1 Al (×2)", "AlI2*": "Al to 4 Al and 1 Ta; I to 1 Al (×2)", "Br*": "Br to 2 Al"}, "along_the_path": {"before": {"eV_against_the_top_on_the_structures_mesh": -0.38, "parting_Al1–Br2_Å": 2.5, "bonded": "Al to 4 Al and 1 Ta; Br to 1 Al; I to 1 Al (×2)"}, "top": {"eV_against_the_top_on_the_structures_mesh": 0.0, "parting_Al1–Br2_Å": 4.88, "bonded": "Al to 4 Al and 1 Ta; Br to 1 Al; I to 1 Al (×2)"}, "after": {"eV_against_the_top_on_the_structures_mesh": -0.12, "parting_Al1–Br2_Å": 6.02, "bonded": "Al to 4 Al and 1 Ta; Br to 2 Al; I to 1 Al (×2)"}}, "at_the_top": {"bonds_to_the_slab_Å": {"Al1–Ta(s)": [2.61], "Al1–Al(s)": [2.94, 2.94, 2.95, 2.98], "Br2–Al(s)": [2.37], "I3–Al(s)": [2.97], "I4–Al(s)": [2.95]}, "own_bonds_Å": {"Al1–I3": 2.62, "Al1–I4": 2.62}, "bader_charge_e": -1.16, "bader_charges_e": {"Al1": 1.02, "Br2": -0.79, "I3": -0.69, "I4": -0.7}, "work_function_eV": {"clean": 4.01, "with_it": 4.49}, "d_band_centre_of_the_bonded_atoms_when_clean_eV": 0.47, "largest_move_of_a_slab_atom_Å": 0.22, "wavenumbers_cm-1": "12i 20 22 36 37 65 71 102 122 167 300 336", "structure_Å": "Al1 0.00 0.00 1.39; Br2 4.20 -2.18 2.59; I3 1.32 1.63 2.96; I4 -1.35 -1.63 2.94; Ta(s) 0.02 -0.01 -1.22; Al(s) 1.38 -2.21 -0.06; Al(s) -1.39 2.17 -0.02; Al(s) -1.41 -2.22 0.05; Al(s) 1.43 2.20 0.05; Al(s) 4.08 -2.15 0.22"}}, "notes": ["No barrier was sought between the gas and its adsorbed state."], "run_times": ["a search for a fragment's poses with the learned potential PET-MAD (88 atoms): 331 s on 16 vCPUs (AMD EPYC).", "a search for a step's saddles with the learned potential PET-MAD (88 atoms): 620 s on 16 vCPUs (AMD EPYC).", "rev-vdW-DF2 search for a saddle and its ends in our DFT code, with the learned potential PET-MAD choosing the steps, 2 runs (88 atoms): 442 to 4,884 s each on 16 vCPUs (AMD EPYC, Intel Xeon).", "rev-vdW-DF2 relaxation of a slab in our DFT code (84 atoms): 35 s on 16 vCPUs (AMD EPYC).", "rev-vdW-DF2 single point on a slab in our DFT code, with a search for lower electronic states, 3 runs (84 to 88 atoms): 18 to 331 s each on 16 vCPUs (AMD EPYC, Intel Xeon).", "r²SCAN+rVV10 single point on a slab in our DFT code, with a search for lower electronic states, 2 runs (84 to 88 atoms): 126 to 184 s each on 16 vCPUs (AMD EPYC, Intel Xeon).", "optB88-vdW single point on a slab in our DFT code, with a search for lower electronic states, 2 runs (84 to 88 atoms): 29 to 57 s each on 16 vCPUs (AMD EPYC).", "RPBE single point on a slab in our DFT code, with a search for lower electronic states, 2 runs (84 to 88 atoms): 28 to 63 s each on 16 vCPUs (AMD EPYC, Intel Xeon).", "searches for saddles and their ends with a learned potential, and not DFT (88 atoms): 14 s on one shared H100.", "rev-vdW-DF2 force constants of an adsorbate by finite differences in our DFT code (88 atoms): 326 s on 16 vCPUs (AMD EPYC)."]}